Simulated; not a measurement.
{"material": "amorphous Al₀.₇B₀.₃O₀.₉₁N₀.₃₉ on GaN", "family": "amorphous insulators on GaN and silicon carbide", "design": {"channel": "GaN", "host": "Al", "guest": "B", "share": 0.3, "nitrogen": 0.3}, "what": "one cell of amorphous Al₀.₇B₀.₃O₀.₉₁N₀.₃₉", "formula": "Al39B17N22O51", "method": "Quenched from the melt with the learned potential PET-MAD, which also gave the vibrations, and relaxed with its cell in r²SCAN (our DFT code). The gap with vibrations is from one snapshot, so its difference from the gap at rest is noisy. A gap is at Γ. It passes over one filled level for every 20 anions, and up to as many empty ones that are spread over fewer than ten atoms. The optical permittivity is from r²SCAN in VASP.", "check_against_measurements": {"summary": "Barriers for holes were compared with 18 photoemission values from three groups, mostly of simple oxides on GaN. A change of insulator within one group's values was 0.63 eV off, against 1.03 eV for predicting no change, but among the metal oxides alone it was hardly better than predicting no change. Barriers for electrons failed the same check (1.6 eV off, no better than no change), and oxynitrides, the interface's own dipole and the other properties are unchecked.", "properties": {"barrier for holes": {"bar": "missed, with an error in a change of 0.63 eV, where 0.5 was allowed and predicting no change gives 1.03", "least_change_taken_as_resolved": "0.65 eV"}}, "failed": {"barrier for electrons": "an error in a change of 1.63 eV, against a bar of 0.50 and 1.60 for predicting no change"}}, "known_limit": "Against 12 measured cases on GaN and SiC, ten of this method's conduction edges were within about 0.8 eV, as often high as low. MgO's was about 3 eV too low, and that of an oxide of Al and Ti 1.5 eV too high. So a change in the barrier for electrons between insulators was no better than predicting none.", "caveats": ["By our own rule, a cell is partly crystallised if its cations' strongest Bragg peak is over half a perfect crystal's. Glassy ones have 0.15 to 0.4 of it, and some lie between.", "The hybrid's gaps of these glasses can miss those of real films by about 2 eV either way. Silica's is 9.9 eV against a measured 8.9 (Afanas'ev and Stesmans, 2000), and MgO's barriers on GaN are 2.3 eV for holes and 0.1 for electrons, against a measured 1.2 and 2.8 (Supardan and colleagues, 2019)."], "quench_ps": 13.8, "partly_crystallised": false, "density_g_cm3": 2.548, "optical_permittivity_zz": 2.85, "gap_ev": {"r2scan": 3.967, "hse06": 4.878, "dielectric_dependent_pbe0": 6.502, "dielectric_dependent_pbe0_with_vibrations": 6.449}, "cations": {"Al": {"anions_around": 4.282, "median_bond_angstrom": 1.826}, "B": {"anions_around": 2.882, "median_bond_angstrom": 1.424}}, "largest_force_left_ev_angstrom": 0.036, "structure_from_learned_potential": {"lattice_angstrom": [[11.568, 0.0, 0.0], [0.0, 11.568, 0.0], [0.0, 0.0, 11.568]], "sites_fractional": [["N", 0.2962, 0.1486, 0.1747], ["Al", 0.9653, 0.4425, 0.27], ["Al", 0.6009, 0.106, 0.6305], ["O", 0.9613, 0.374, 0.5595], ["O", 0.8847, 0.2344, 0.7791], ["Al", 0.3553, 0.9217, 0.3645], ["Al", 0.7661, 0.8937, 0.5321], ["Al", 0.1477, 0.6186, 0.3953], ["N", 0.0461, 0.3046, 0.2792], ["O", 0.437, 0.8312, 0.9329], ["O", 0.303, 0.4612, 0.1763], ["Al", 0.9989, 0.5136, 0.5387], ["O", 0.7418, 0.793, 0.8572], ["O", 0.0692, 0.0427, 0.2476], ["O", 0.8059, 0.712, 0.094], ["N", 0.2358, 0.8899, 0.2595], ["N", 0.7166, 0.8315, 0.2786], ["Al", 0.2666, 0.4131, 0.5112], ["Al", 0.5723, 0.8682, 0.2029], ["N", 0.9163, 0.6375, 0.6034], ["Al", 0.5252, 0.0969, 0.8456], ["N", 0.2401, 0.1825, 0.8423], ["N", 0.7599, 0.9993, 0.4143], ["O", 0.4575, 0.6248, 0.9363], ["O", 0.7042, 0.6292, 0.3049], ["Al", 0.2053, 0.0235, 0.1682], ["B", 0.6542, 0.2535, 0.4974], ["O", 0.1146, 0.7633, 0.4305], ["O", 0.6368, 0.3652, 0.8941], ["B", 0.1972, 0.7122, 0.6983], ["O", 0.2407, 0.5222, 0.9797], ["O", 0.6566, 0.9616, 0.6262], ["O", 0.3784, 0.696, 0.0994], ["Al", 0.1413, 0.0627, 0.8874], ["O", 0.7589, 0.1969, 0.9731], ["N", 0.8315, 0.9301, 0.0502], ["Al", 0.9356, 0.0948, 0.7636], ["N", 0.764, 0.7467, 0.4756], ["O", 0.5551, 0.4805, 0.2495], ["Al", 0.74, 0.2666, 0.8236], ["Al", 0.2144, 0.5099, 0.8317], ["O", 0.8816, 0.1844, 0.1445], ["B", 0.5204, 0.8446, 0.8502], ["Al", 0.7273, 0.9173, 0.7563], ["O", 0.5256, 0.4998, 0.6698], ["O", 0.8919, 0.1566, 0.3844], ["N", 0.7516, 0.1881, 0.5353], ["Al", 0.0902, 0.0519, 0.6049], ["Al", 0.3755, 0.5436, 0.0477], ["Al", 0.9759, 0.1632, 0.264], ["O", 0.8304, 0.0035, 0.8279], ["Al", 0.3128, 0.1626, 0.0188], ["B", 0.8144, 0.647, 0.535], ["Al", 0.8569, 0.8332, 0.1808], ["O", 0.9762, 0.8249, 0.2596], ["Al", 0.3243, 0.1916, 0.7026], ["O", 0.6537, 0.529, 0.0759], ["O", 0.7474, 0.3641, 0.6936], ["Al", 0.7151, 0.4887, 0.9382], ["O", 0.1636, 0.5262, 0.5255], ["O", 0.4521, 0.1035, 0.709], ["N", 0.8466, 0.4217, 0.999], ["N", 0.5834, 0.7683, 0.0748], ["B", 0.4642, 0.7338, 0.0081], ["O", 0.8489, 0.8658, 0.6583], ["Al", 0.9635, 0.7616, 0.6995], ["O", 0.7498, 0.5434, 0.5095], ["Al", 0.4734, 0.3324, 0.4756], ["Al", 0.6783, 0.6547, 0.1539], ["N", 0.3736, 0.3416, 0.6228], ["Al", 0.3172, 0.7541, 0.2272], ["Al", 0.8552, 0.0897, 0.0245], ["O", 0.3617, 0.8449, 0.5012], ["O", 0.4468, 0.2941, 0.3255], ["B", 0.9427, 0.4576, 0.0502], ["O", 0.3587, 0.4991, 0.7705], ["N", 0.0311, 0.4777, 0.1205], ["O", 0.4788, 0.4241, 0.0608], ["O", 0.0129, 0.5425, 0.3757], ["N", 0.3281, 0.719, 0.6828], ["O", 0.0848, 0.9433, 0.4917], ["N", 0.1179, 0.7904, 0.6429], ["O", 0.0742, 0.0177, 0.7567], ["O", 0.7007, 0.5941, 0.8334], ["O", 0.2009, 0.2968, 0.0061], ["B", 0.6664, 0.7037, 0.8187], ["Al", 0.7015, 0.4762, 0.3607], ["N", 0.3556, 0.0693, 0.4109], ["B", 0.1093, 0.8283, 0.5284], ["Al", 0.3348, 0.1952, 0.3125], ["B", 0.8016, 0.115, 0.4419], ["O", 0.814, 0.4203, 0.2698], ["O", 0.9936, 0.0616, 0.9474], ["O", 0.5818, 0.9482, 0.8454], ["B", 0.2949, 0.0901, 0.5048], ["B", 0.4217, 0.4391, 0.686], ["O", 0.1556, 0.6304, 0.7706], ["O", 0.3912, 0.469, 0.4374], ["O", 0.2173, 0.0219, 0.0111], ["O", 0.4497, 0.832, 0.2822], ["O", 0.1517, 0.3761, 0.8173], ["B", 0.7034, 0.9575, 0.3158], ["O", 0.6235, 0.0072, 0.2424], ["B", 0.5827, 0.4405, 0.1348], ["B", 0.7294, 0.7354, 0.3608], ["Al", 0.0861, 0.8973, 0.3251], ["Al", 0.5468, 0.2962, 0.9997], ["O", 0.648, 0.1551, 0.77], ["N", 0.2329, 0.1155, 0.5967], ["B", 0.1353, 0.3009, 0.3495], ["N", 0.6299, 0.3729, 0.4688], ["Al", 0.9279, 0.9141, 0.9164], ["O", 0.9773, 0.796, 0.8477], ["Al", 0.7876, 0.2991, 0.0935], ["Al", 0.6674, 0.4539, 0.6066], ["Al", 0.4068, 0.4397, 0.2873], ["Al", 0.4457, 0.6345, 0.7759], ["N", 0.5593, 0.7477, 0.7765], ["N", 0.2316, 0.2947, 0.4096], ["O", 0.5475, 0.1944, 0.5156], ["O", 0.6393, 0.3262, 0.1254], ["O", 0.2639, 0.6407, 0.307], ["Al", 0.7265, 0.8161, 0.007], ["N", 0.4624, 0.1741, 0.963], ["B", 0.3499, 0.7852, 0.5909], ["O", 0.9596, 0.1265, 0.613], ["Al", 0.8731, 0.2707, 0.6207], ["Al", 0.1795, 0.4279, 0.0889], ["B", 0.1927, 0.2894, 0.8841]]}, "structure_after_r2scan": {"lattice_angstrom": [[11.444, 0.256, 0.145], [0.256, 11.631, 0.084], [0.145, 0.084, 11.564]], "sites_fractional": [["N", 0.3008, 0.1488, 0.1797], ["Al", 0.9638, 0.4456, 0.2708], ["Al", 0.6031, 0.1092, 0.6315], ["O", 0.9602, 0.3699, 0.556], ["O", 0.8864, 0.2293, 0.7771], ["Al", 0.359, 0.9208, 0.3664], ["Al", 0.7654, 0.8938, 0.5295], ["Al", 0.1428, 0.6201, 0.3955], ["N", 0.0474, 0.3046, 0.2793], ["O", 0.4343, 0.8328, 0.9343], ["O", 0.298, 0.4634, 0.1791], ["Al", 0.9944, 0.5094, 0.5376], ["O", 0.7412, 0.7876, 0.8532], ["O", 0.0707, 0.0454, 0.2489], ["O", 0.8093, 0.706, 0.0957], ["N", 0.2407, 0.8922, 0.2632], ["N", 0.7203, 0.8345, 0.277], ["Al", 0.2616, 0.4127, 0.5136], ["Al", 0.5748, 0.8693, 0.2011], ["N", 0.9112, 0.6337, 0.6034], ["Al", 0.5257, 0.0979, 0.8476], ["N", 0.2337, 0.1873, 0.8415], ["N", 0.7584, 0.0011, 0.4109], ["O", 0.4585, 0.6259, 0.9369], ["O", 0.6945, 0.6345, 0.3073], ["Al", 0.2112, 0.027, 0.1726], ["B", 0.6543, 0.256, 0.5004], ["O", 0.1025, 0.7648, 0.4271], ["O", 0.6386, 0.3648, 0.8964], ["B", 0.1949, 0.7111, 0.6964], ["O", 0.2382, 0.5284, 0.9832], ["O", 0.6565, 0.9634, 0.6264], ["O", 0.3797, 0.6969, 0.1024], ["Al", 0.1441, 0.065, 0.8896], ["O", 0.7587, 0.19, 0.971], ["N", 0.8303, 0.9233, 0.0454], ["Al", 0.9395, 0.0897, 0.7605], ["N", 0.7609, 0.7483, 0.4739], ["O", 0.553, 0.4839, 0.25], ["Al", 0.7388, 0.2627, 0.8212], ["Al", 0.2088, 0.5142, 0.8371], ["O", 0.8852, 0.1813, 0.1397], ["B", 0.5181, 0.8452, 0.8484], ["Al", 0.7305, 0.9162, 0.7546], ["O", 0.5204, 0.5012, 0.6711], ["O", 0.8835, 0.1601, 0.3777], ["N", 0.751, 0.185, 0.5388], ["Al", 0.1002, 0.049, 0.6042], ["Al", 0.373, 0.5481, 0.0488], ["Al", 0.976, 0.168, 0.262], ["O", 0.8346, 0.9981, 0.8221], ["Al", 0.3133, 0.1671, 0.0238], ["B", 0.8089, 0.6472, 0.5362], ["Al", 0.8601, 0.827, 0.1763], ["O", 0.9843, 0.8295, 0.2465], ["Al", 0.3225, 0.1953, 0.7032], ["O", 0.6548, 0.528, 0.0743], ["O", 0.7453, 0.3602, 0.6918], ["Al", 0.7161, 0.4863, 0.9345], ["O", 0.1569, 0.5273, 0.5268], ["O", 0.4536, 0.1072, 0.7122], ["N", 0.85, 0.4156, 0.9948], ["N", 0.5849, 0.7672, 0.0738], ["B", 0.4653, 0.7348, 0.0092], ["O", 0.8499, 0.8618, 0.6528], ["Al", 0.9633, 0.7537, 0.6959], ["O", 0.743, 0.5474, 0.5123], ["Al", 0.4728, 0.3359, 0.4751], ["Al", 0.6787, 0.65, 0.1534], ["N", 0.3697, 0.3456, 0.6266], ["Al", 0.3225, 0.7539, 0.2336], ["Al", 0.8558, 0.0816, 0.0273], ["O", 0.3593, 0.8424, 0.5035], ["O", 0.4497, 0.297, 0.3253], ["B", 0.9412, 0.4554, 0.0485], ["O", 0.3563, 0.498, 0.7793], ["N", 0.0257, 0.4799, 0.1194], ["O", 0.4793, 0.4272, 0.0641], ["O", 0.0119, 0.5434, 0.3739], ["N", 0.3276, 0.7152, 0.6858], ["O", 0.0925, 0.9463, 0.4881], ["N", 0.1173, 0.7901, 0.6377], ["O", 0.0845, 0.0166, 0.758], ["O", 0.7011, 0.5911, 0.8281], ["O", 0.2049, 0.3002, 0.0099], ["B", 0.6661, 0.7024, 0.814], ["Al", 0.6972, 0.4817, 0.3641], ["N", 0.3688, 0.0673, 0.4109], ["B", 0.1079, 0.8298, 0.5238], ["Al", 0.3431, 0.196, 0.3139], ["B", 0.798, 0.1146, 0.4396], ["O", 0.8134, 0.4296, 0.2755], ["O", 0.9942, 0.0516, 0.9478], ["O", 0.5809, 0.9464, 0.8457], ["B", 0.3055, 0.089, 0.5056], ["B", 0.4163, 0.4402, 0.6899], ["O", 0.1485, 0.6304, 0.7668], ["O", 0.3856, 0.4691, 0.4382], ["O", 0.2214, 0.0307, 0.0149], ["O", 0.4553, 0.8261, 0.2852], ["O", 0.1441, 0.3848, 0.8275], ["B", 0.7023, 0.9601, 0.3136], ["O", 0.6183, 0.0083, 0.2414], ["B", 0.584, 0.4417, 0.1356], ["B", 0.7256, 0.7378, 0.36], ["Al", 0.086, 0.8994, 0.3217], ["Al", 0.5472, 0.2966, 0.004], ["O", 0.6492, 0.1541, 0.7707], ["N", 0.2399, 0.1156, 0.5973], ["B", 0.1356, 0.2998, 0.3511], ["N", 0.6295, 0.3758, 0.4717], ["Al", 0.9326, 0.9086, 0.9117], ["O", 0.9765, 0.7875, 0.8435], ["Al", 0.7897, 0.2929, 0.0824], ["Al", 0.6648, 0.455, 0.608], ["Al", 0.4032, 0.443, 0.2878], ["Al", 0.4478, 0.6314, 0.7773], ["N", 0.5568, 0.7478, 0.7747], ["N", 0.2318, 0.296, 0.4117], ["O", 0.547, 0.1992, 0.5171], ["O", 0.6425, 0.3257, 0.1268], ["O", 0.2664, 0.6417, 0.3122], ["Al", 0.7302, 0.8094, 0.0037], ["N", 0.4632, 0.1798, 0.9645], ["B", 0.3504, 0.7818, 0.5937], ["O", 0.9645, 0.1222, 0.6097], ["Al", 0.8745, 0.2661, 0.618], ["Al", 0.1789, 0.4312, 0.0911], ["B", 0.1892, 0.294, 0.8881]]}, "run_times": ["r²SCAN and HSE06 on the channel's crystal in our DFT code (4 atoms): 11 s on 16 vCPUs (Intel Xeon).", "melt, quench and vibrations of the glass with PET-MAD, 6 runs (129 atoms): 2,514 to 3,375 s each on 4 vCPUs (AMD EPYC).", "r²SCAN relaxation of the glass in our DFT code, 6 runs (129 atoms): 149 to 229 s each on 16 vCPUs (AMD EPYC, Intel Xeon).", "levels of the glass in our DFT code, once with HSE06 and twice with dielectric-dependent PBE0, 6 runs (129 atoms): 177 to 288 s each on 16 vCPUs (AMD EPYC, Intel Xeon).", "melt and quench of the insulator on the channel with PET-MAD, 10 runs (314 atoms): 921 to 5,056 s each on 16 vCPUs (AMD EPYC, Intel Xeon).", "r²SCAN relaxation of the stack in our DFT code, 10 runs (404 atoms): 384 to 1,443 s each on 16 vCPUs (AMD EPYC, Intel Xeon)."]}